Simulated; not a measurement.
{"formula": "RbSnMoF6", "space_group": "Imma", "property": "refractive index and optical absorption", "method": {"name": "r²SCAN+U by independent particles, moved to HSE06's gap, without excitons, local fields, phonons or spin–orbit coupling", "program": "dft", "known_error": "We have no test on magnets, and in our tests on 54 other crystals with direct gaps over 1.2 eV, it missed the refractive index measured below the gap by 3% on average."}, "notes": ["In a magnet one shift for all transitions is crude, and those within an ion's own shell, which colour many such crystals, are missing.", "Spin–orbit coupling, which is left out, may change the gap and this spectrum.", "The onsets share the error of HSE06's gap. In our one test on a magnet of a 4d or 5d metal HSE06's gap was about 2 eV wider than the measured one, and in 44 magnetic insulators of 3d metals it missed by 0.7 eV on average.", "The remaining notes are on the crystal's structure and ground state.", "The gap in r²SCAN+U may be too narrow, but a U on Mo or W can also open a gap in a crystal that is really a metal.", "r²SCAN+U can choose the wrong magnetic order, or give one to a crystal that really has none."], "caution": "The crystal's structure or ground state is in some doubt; see the notes after the results.", "structure": {"cell": {"a": 7.671, "b": 7.866, "c": 10.808}, "sites": [["Rb", "4e", 0, 0.25, 0.5922], ["Sn", "4a", 0, 0, 0], ["Mo", "4c", 0.25, 0.25, 0.25], ["F", "4e", 0, 0.25, 0.1787], ["F", "4e", 0, 0.25, 0.8862], ["F", "16j", 0.2184, 0.0678, 0.3835]], "relaxed_in": "r²SCAN+U (U = 2.7 eV on Mo)", "starting_structure": "a calculated one from the Alexandria database"}, "values": {"refractive_index_at_long_wavelengths": 1.67, "electronic_permittivity": 2.77, "refractive_index_at_589_nm": 1.71, "refractive_index_at_589_nm_by_polarisation": {"along a": 1.68, "along b": 1.73, "along c": 1.71}, "birefringence_at_long_wavelengths": 0.037, "birefringence_at_589_nm": 0.048, "abbe_number": 22, "onset_of_direct_absorption_at_1_per_μm_eV": 3.83, "onset_above_band_gap_eV": 0.69, "onset_of_direct_absorption_at_10_per_μm_eV": 4.42, "direct_absorption_at_589_nm_per_μm": 0, "efficiency_of_an_ideal_solar_cell_0.5_μm_thick_by_direct_absorption_percent": 0.7}, "ground_state": {"method": "r²SCAN+U", "program": "dft", "energy_above_hull_meV_per_atom": 74, "magnetic_order": "antiferromagnetic", "kind_of_order_is_decided_in_this_method": false}, "notes_on_the_results": {"notes": ["Every transition is moved up by 0.17 eV, which makes the least direct gap 3.16 eV, as in HSE06. The band gap in HSE06 is 3.14 eV, and without phonons nothing is absorbed between the two.", "The transition across r²SCAN+U's least direct gap is forbidden or nearly so: its Kane energy 2|p|²/m is under 0.01 eV. The first transition at that point whose mean Kane energy is 1 eV or more lies 1.33 eV higher.", "Direct absorption that is under 1 per μm, but can still matter in a thick piece, begins at the least direct gap of 3.16 eV.", "Some polarisation reaches 1 per μm at 3.61 eV, and at 4.20 eV all of them do, a spread of 0.58 eV. By axis, it is first reached at 4.20 eV along a, 3.61 eV along b and 3.86 eV along c.", "Up to 10 eV, the mean ε₂, smoothed by 0.1 eV, has peaks of 2.1 at 5.4 eV and 3.3 at 8.6 eV.", "Sunlight (AM1.5G) offers 1.2 mA/cm² above the band gap of 3.14 eV, of which a film 500 nm thick on a mirror, with no reflection at its front, absorbs 0.3. With only the radiative loss of a perfect absorber with that gap, a film's efficiency would be 0.7%.", "The remaining notes are on the crystal's structure and ground state.", "The magnetic order is undecided, since the lowest states are too close to rank with confidence.", "The gap depends on the order: in r²SCAN+U and on the same k-points, another state, with a net moment of 3.0 μB per formula unit, has a gap that is 0.22 eV narrower."]}, "run_times": {"this_property": ["HSE06 single point with band energies (36 atoms, 18 k-points, bands at 6 k-points, spin-polarised): 2.3 min on 32 vCPUs (Intel Xeon).", "PBEsol+U single point (36 atoms, 4 k-points, spin-polarised): 18 s on 4 vCPUs (Intel Xeon).", "HSE06 single point (36 atoms, 18 k-points, spin-polarised): 91 s on 32 vCPUs (Intel Xeon).", "r²SCAN+U single point with independent-particle optics (36 atoms, 64 k-points, 307 bands, k·p interpolation between the k-points, spin-polarised): 5.1 min on 16 vCPUs (Intel Xeon).", "r²SCAN+U single point with independent-particle optics (36 atoms, 64 k-points, 1 k-point for the optics, 82 empty bands, spin-polarised): 96 s on 16 vCPUs (Intel Xeon).", "Together these used 3.9 vCPU-hours."]}}